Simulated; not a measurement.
{"formula": "Hf3NiAu2Zn3", "space_group": "P-62m", "property": "orbital make-up of the electronic states", "method": {"name": "r²SCAN, with Löwdin's projections of the states", "program": "our DFT code", "known_error": "In our tests on 61 crystals, our DFT code and VASP agreed within 0.05 eV on a centre and 1 point on a share nine times in ten, but another choice of orbitals often changes a share by 10 to 60% of itself, and typically moves a centre by 0.1 eV, or by 0.3 for an early metal's d and 0.7 for a metal's p."}, "notes": ["Our DFT code projects the states on free atoms' orbitals, made orthogonal by Löwdin's method, and our own script averages over energy, so counts and shares are approximate.", "A shell's centre is the mean energy of the middle 80% of its filled states, over all its element's atoms, and its marks are the means around their 10% and 90% points. Its count includes its share of the bonds, so a formally empty shell has one too.", "In our tests against measurement (in arXiv:1505.05245 and arXiv:2007.11150), r²SCAN put the d states of Zn and Cd 1.6 to 3.2 eV too high.", "Energies are from the Fermi level, and states are counted down to −12 eV, or −17 for Hf 5d and Zn 3d. A shell may have gaps between its marks, so its centre is a mean and needn't be a level. Weight in a distant band can pull a mark far out, and the centre too.", "Densities of states are of both spins, and are converged to about 5%, except beside narrow peaks and in dips. Those at the Fermi level are averaged over about 0.1 eV, so beside a steep edge they take in its tail.", "The rest of the states lies in shells that aren't named, such as most elements' outer s, or in no orbital, as between the atoms. Most metals' empty p shells aren't projected on, so their neighbours' counts and shares take in part of that weight.", "These states are calculated without spin–orbit coupling, which would split Au 5d and Hf 5d."], "structure": {"cell": {"a": 7.031, "c": 3.563}, "sites": [["Hf", "3f", 0.3854, 0, 0], ["Ni", "1a", 0, 0, 0], ["Au", "2d", "1/3", "2/3", 0.5], ["Zn", "3g", 0.7531, 0, 0.5]], "relaxed_in": "r²SCAN", "starting_structure": "a calculated one from the Open Quantum Materials Database"}, "values": {"filled_shells": {"Hf 5d": {"electrons_per_atom": 3.3, "centre_eV": -2.55, "lower_mark_eV": -6.6, "upper_mark_eV": -0.3}, "Ni 3d": {"electrons_per_atom": 8.9, "centre_eV": -1.97, "lower_mark_eV": -2.9, "upper_mark_eV": -1.0}, "Au 5d": {"electrons_per_atom": 9.4, "centre_eV": -5.88, "lower_mark_eV": -7.1, "upper_mark_eV": -4.7}, "Zn 3d": {"electrons_per_atom": 9.9, "centre_eV": -7.27, "lower_mark_eV": -7.6, "upper_mark_eV": -6.5}}, "states_at_the_fermi_level_per_eV_per_atom": 0.58, "mean_states_per_eV_per_atom_in_ranges_from_the_fermi_level": {"−1.5 to 0 eV": 0.65, "−0.3 to 0 eV": 0.72, "0 to 0.3 eV": 0.53, "0 to 1.5 eV": 0.52}, "shares_at_the_fermi_level_percent": {"Hf 5d": 63, "Ni 3d": 8, "Au 5d": 4, "Zn 3d": 1, "the rest": 25}, "states_at_the_fermi_level_per_eV_per_atom_of_its_element": {"Hf 5d": 1.1, "Ni 3d": 0.41, "Au 5d": 0.093, "Zn 3d": 0.014}}, "ground_state": {"method": "r²SCAN", "program": "our DFT code", "energy_above_hull_meV_per_atom": 33, "magnetic_order": "none"}, "notes_on_the_results": {"notes": ["Within 1.5 eV of the Fermi level the density of states, per eV and atom and averaged over about 0.1 eV, is highest (0.86) at +1.45 eV. Within 1.5 eV of the Fermi level it is lowest (0.34) at +0.85 eV."]}, "run_times": {"this_property": ["Our DFT code, r²SCAN single point with density of states (9 atoms, 360 k-points, 2,178-point k-mesh for the density of states): 21 s on 16 vCPUs (AMD EPYC)."]}}